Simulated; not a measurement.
{"formula": "LaAlBi2", "space_group": "P6/mmm", "property": "electric field gradients and quadrupole couplings", "method": {"name": "r²SCAN+rVV10", "program": "dft", "known_error": "In our tests on 74 crystals, 83 quadrupole couplings of various elements lay typically 10% from the measured ones, and within 25% four times in five, though small ones can be far off."}, "notes": ["Spin–orbit coupling is left out, which can move the gradients at and beside Bi. In our tests it moved some heavy elements' by next to nothing, and Bi's in Bi₂Se₃ by over half."], "caution": "Some of these results are doubtful; see the notes after them.", "values": {"sites": null}, "structure": {"cell": {"a": 13.76, "c": 4.336}, "sites": [["La", "6l", 0.2266, 0.4532, 0], ["Al", "6j", 0.185, 0, 0], ["Bi", "1b", 0, 0, 0.5], ["Bi", "2d", "1/3", "2/3", 0.5], ["Bi", "3f", 0.5, 0, 0], ["Bi", "6k", 0.3258, 0, 0.5]], "relaxed_in": "r²SCAN+rVV10", "starting_structure": "a guess, made by putting other elements into another crystal's structure, and relaxing or resizing it with learned potentials"}, "ground_state": {"method": "r²SCAN+rVV10", "program": "dft", "energy_above_hull_meV_per_atom": 42, "magnetic_order": "none"}, "notes_on_the_results": {"notes": ["The gradients are for atoms at rest. Vzz is the tensor's principal value of largest size, in 10²¹ V/m², and η its asymmetry. C_Q is the size of eQVzz/h, for ²⁰⁹Bi, which has spin 9/2 and Q = −422 mb (arXiv:2503.19488). A site's number counts its element's sites in the structure's order. None is given as a value, since a gradient at Bi didn't settle.", "At Bi1, Vzz = +21.0 along c and η = 0, so ²⁰⁹Bi has C_Q = 214 MHz and its highest NQR line at 35.7 MHz. A coarser mesh of k-points changes it by 7%.", "The gradient at Bi2 didn't settle, since its Vzz of about +0.10 changes by 0.38 on a coarser mesh of k-points.", "At Bi3, Vzz = −111 at right angles to c and η = 0.43, so ²⁰⁹Bi has C_Q = 1137 MHz and its highest NQR line at 187 MHz.", "At Bi4, Vzz = −66.6 at right angles to c and η = 0.35, so ²⁰⁹Bi has C_Q = 680 MHz and its highest NQR line at 112 MHz.", "By Löwdin's projections, Bi1's p orbital along the axis of Vzz holds 0.92 electrons, and the two across it 1.04 each on average; Bi3's p orbital along the axis of Vzz holds 1.39 electrons, and the two across it 0.92 each on average; Bi4's p orbital along the axis of Vzz holds 1.37 electrons, and the two across it 1.05 each on average. These counts move charge from anions to cations, so they compare only between sites with like neighbours, and to about 0.03 electron. In our tests such counts followed large changes of a gradient, but not always those of about 10%.", "Vzz at other sites: La +2.88, Al −4.47.", "At another element's site that isn't called unsure, a coarser mesh of k-points may change the gradient by up to a quarter, or by 0.04 × 10²¹ V/m² where it is small."]}, "run_times": {"this_property": ["r²SCAN+rVV10 single point with electric field gradients, 2 runs (24 atoms, 800 eV cutoff): 63 s (192 k-points) and 1.9 min (375 k-points) on 16 vCPUs (Intel Xeon).", "r²SCAN+rVV10 single point (24 atoms, 192 k-points): 27 s on 16 vCPUs (AMD EPYC).", "Together these used 54 vCPU-minutes."]}}